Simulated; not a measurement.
{"formula": "W2Fe3P", "space_group": "P6_3/mmc", "property": "magnetic moments under pressure", "method": {"name": "r²SCAN, from cells of slightly less and more volume with the shape and atoms relaxed, at 0 K", "program": "dft", "known_error": "In our tests of r²SCAN on three strongly magnetic metals, the net moment's fall with pressure was within 12% of the measured one in two of them, but three times too small in YFe₂, and in 29 crystals whose d ln m/d ln V was 1 or more, another meta-GGA found no magnetic order in half, and typically differed by a factor of two in the rest."}, "notes": ["The values leave out spin–orbit coupling.", "The remaining notes are on the crystal's structure and ground state.", "r²SCAN puts the magnetic metals Cr, Fe and Co too low in energy beside many of their compounds, so one that has been made can seem unstable, most of all where that element is among its competing phases.", "r²SCAN can give a metal moments that are too large, or that the real one lacks, and can choose the wrong order."], "values": {"log_moment_slope_with_log_volume": 1.35, "hydrostatic_bulk_modulus_GPa": 236}, "structure": {"cell": {"a": 4.742, "c": 7.667}, "sites": [["W", "4f", "1/3", "2/3", 0.0607], ["Fe", "6h", 0.8315, 0.663, 0.25], ["P", "2a", 0, 0, 0]], "relaxed_in": "r²SCAN", "starting_structure": "a calculated one, made by putting other elements into a structure from the Materials Project or the Crystallography Open Database and relaxing it with the learned potential PET-OMat"}, "ground_state": {"method": "r²SCAN", "program": "dft", "energy_above_hull_meV_per_atom": 71, "magnetic_order": "antiferromagnetic"}, "notes_on_the_results": {"notes": ["With 2% less and more volume (steps of 0.02 in ln V), and the shape and atoms relaxed, in the same magnetic order, the pressure changes by +4.87 and −4.57 GPa, which is a bulk modulus of 236 GPa. Each 1% of volume changes a by 0.34% and c by 0.32%.", "The integral of the spin density's size, which is 1.41 μB per atom, changes by −2.90% when squeezed and by +2.50% when stretched, so d ln m/d ln V is 1.35."]}, "run_times": {"this_property": ["r²SCAN relaxation in a fixed cell, 7 runs (12 atoms, 847 k-points, spin-polarised, 3 steps): 14 to 51 s each on 16 vCPUs, summing to 3.5 min."]}}